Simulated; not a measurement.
{"formula": "Mo3CoB3", "space_group": "Cmcm", "property": "optical response and colour of a metal", "method": {"name": "r²SCAN", "program": "dft", "known_error": "In our tests on 21 metals, its reflectance near 633 nm missed the measured one by 4 percentage points in the median, but by 19 to 28 in copper, TiN and AuAl₂, and in an earlier test by 38 in VN."}, "notes": ["The spectrum is that of independent particles, without local fields or spin–orbit coupling. The free electrons' damping isn't calculated, but taken as 0.1 eV. The transitions between bands are smeared by 0.1 eV, and their lifetimes, which would smooth peaks and dips, are left out.", "A reflectance is a flat surface's at normal incidence, and the colour is that of its mirror reflection in daylight. They and ε are means over polarisations. The film is free-standing and has that mean ε, and the sunlight is AM1.5G. The sphere is far smaller than the wavelength, and a value for a range is a mean over photon energy.", "The lowest plasmon is taken as the first energy at which ε₁ rises through zero with an ε₂ under 2, or under 5 if that zero is sharp."], "structure": {"cell": {"a": 3.152, "b": 8.423, "c": 10.732}, "sites": [["Mo", "4c", 0, 0.0005, 0.25], ["Mo", "8f", 0, 0.2879, 0.107], ["Co", "4a", 0, 0, 0], ["B", "4c", 0, 0.7063, 0.25], ["B", "8f", 0, 0.4147, 0.6027]], "relaxed_in": "r²SCAN", "starting_structure": "a calculated one from the Materials Project"}, "values": {"unscreened_plasma_energy_of_free_electrons_eV": 3.2, "least_unscreened_plasma_energy_over_polarisations_eV": 2.77, "polarisation_of_plasmon_and_onset": "along c", "lowest_plasmon_eV": null, "interband_onset_eV": null, "reflectance_percent": {"450 nm": 50, "550 nm": 59, "633 nm": 62, "650 nm": 62}, "permittivity_at_633_nm": {"ε1": -2.8, "ε2": 30}, "interband_ε2": {"0.5 eV": 96, "0.75 eV": 63, "1 eV": 53, "1.25 eV": 44, "1.5 eV": 36, "2 eV": 28, "3 eV": 18, "5 eV": 14}, "plasmonic_quality_−ε1/ε2_at_633_nm": 0.09, "colour_CIELAB": {"L*": 81, "a*": 0, "b*": 7, "C*": 7}, "sunlight_absorbed_by_an_opaque_piece_percent": 38, "daylight_through_a_10_nm_film_percent": 18, "width_of_hyperbolic_range_eV": 0.0, "absorption_of_a_small_sphere_in_water_um2_per_um3": {"400 to 700 nm": 12, "700 to 1350 nm": 3.6}, "mean_interband_ε2_from_800_to_2500_nm": 55}, "ground_state": {"method": "r²SCAN", "program": "dft", "energy_above_hull_meV_per_atom": 0, "magnetic_order": "none"}, "notes_on_the_results": {"notes": ["The free electrons' plasma energy is 3.20 eV (3.2 along a, 2.8 along b and 3.6 along c). The plasmon is given for light polarised along c, where the crystal conducts best. That polarisation's ε₁ first rises through zero at 1.34 eV, but with an ε₂ of 41 that is too damped to count as a plasmon. That polarisation has no plasmon up to 24 eV.", "For light polarised along c, the ε₂ of the transitions between bands is already over 1 at 0.3 eV, the lowest energy that is looked at, so no onset is given.", "At 633 nm, by axis, ε is 3.9 + 34i along a, −1.8 + 24i along b and −10 + 31i along c. Depending on the polarisation, it reflects 60% along a, 58% along b and 67% along c, a contrast of 9 points.", "The absorption of a small sphere of it in water has no strong, clear peak between 0.5 and 5 eV, but rises to 39 μm² per μm³ by 5 eV. The sphere's plasmon needs ε₁ near −3.5 and a small ε₂.", "From 0.42 eV to 2.72 eV, ε₁ is negative for one polarisation and positive for another, and that is the widest of several such stretches. But to count as hyperbolic it has to be larger in size than ε₂ in both, and no such range is 0.05 eV wide. Within that stretch it comes nearest at 1.86 eV, where ε is 8.1 + 35i along a, −2.4 + 26i along b and −8.2 + 35i along c."]}, "run_times": {"this_property": ["r²SCAN single point with independent-particle optics (14 atoms, 450 k-points, 89 empty bands): 42 min on 4 vCPUs (AMD EPYC)."]}}